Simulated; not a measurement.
{"material": "amorphous Ti₀.₈In₀.₂O₁.₃₈N₀.₃₅ on Si", "family": "amorphous insulators on silicon, germanium and other cubic channels", "design": {"channel": "Si", "host": "Ti", "guest": "In", "share": 0.2, "nitrogen": 0.2}, "what": "one periodic stack of amorphous Ti₀.₈In₀.₂O₁.₃₈N₀.₃₅ and Si(001), with two interfaces", "formula": "In9Ti36N19O73Si88", "method": "A stack is periodic, with two abrupt interfaces on Si(001), and has no native oxide, interlayer, hydrogen or fixed charge. The insulator has just enough extra anions to take the electrons of the faces' cut bonds. The insulator was melted and quenched between the faces by the learned potential PET-MAD, with every mass set to 25 u, under restraints that keep the channel whole, its back bonds free of anions, the anions apart and the film unpolarised. Then r²SCAN relaxed it for up to about eight steps at one k-point, with the channel's inner planes held, and lined up the two sides by the potentials at their atoms. The insulator's edges are medians over 6 cells of the glass alone, which PET-MAD quenched and r²SCAN relaxed. They are from PBE0 with 1/ε∞ of exact exchange, in one snapshot of PET-MAD's zero-point and 300 K vibrations. The channel's edges are HSE06's at r²SCAN's lattice, with the valence edge raised as spin–orbit coupling raises r²SCAN's. The code is our DFT code, but for the channel's lattice and spin–orbit shift and the glass's ε∞, which are VASP's.", "check_against_measurements": {"summary": "This method failed its check, against internal photoemission from one group on 12 channels and photoemission from seven groups on silicon. Between channels, a change in the insulator's conduction edge over the channel's valence edge was 0.68 eV off (root mean square), where 0.5 was allowed and predicting no change gives 0.70. A change of insulator was 0.69 eV off for electrons, against 0.64, and 0.87 for holes, against 0.92. Without silica, both were about twice as far off as predicting no change. Against internal photoemission, the conduction edges of insulators other than silica lay 0.5 eV too low on silicon, on average, and 0.5 eV too high on germanium. Barriers for holes were 0.7 eV too high on average, and Al₂O₃'s and HfO₂'s on silicon 0.9 to 2.3 eV too high. Nine of the alloy channels weren't compared, SiGe among them. The channel's gap, which the barrier for electrons subtracts, is unchecked, as are the density, the permittivity and the bonds.", "properties": {}}, "caveats": ["The potential feels no long-range field, and it sets where the ions near the interface end up, and so the interface's dipole. Melting eight pairs again in r²SCAN moved their mean barriers by up to 0.7 eV, and the standard errors leave that out.", "A stack has a gap if r²SCAN gives it over 0.3 eV at its one k-point. The others are averaged in, and the mean is unsound if they are the majority.", "By our own rule, a cell is partly crystallised if its cations' strongest Bragg peak is over half a perfect crystal's. Glassy ones have 0.15 to 0.4 of it, and some lie between.", "The hybrid's gaps of these glasses can miss those of real films by about 2 eV either way. Silica's is 9.9 eV against a measured 8.9 (Afanas'ev and Stesmans, 2000)."], "against_photoemission": "This very pair wasn't compared. In the check's TiO₂ on Si, the barrier for holes is 1.13 eV above one group's measured value. Nitrogen moves the valence edge, and this design may miss by another amount.", "this_stack": {"electron_barrier_ev": 0.077, "hole_barrier_ev": 2.34, "r2scan_gap_at_one_k_point_ev": 0.413}, "mean_of_all_stacks": {"electron_barrier_ev": null, "hole_barrier_ev": null, "percent_with_a_gap": 40.0}, "partly_crystallised": false, "strongest_bragg_peak_of_the_cations": 0.258, "mean_atom_of_the_channel_faces": {"bonds_to_insulator_anions": 2.0, "bonds_to_insulator_cations": 0.062, "bonds_along_the_face": 0.0, "share_with_under_four_bonds": 0.062}, "largest_force_left_ev_angstrom": 0.119, "quench_ps": 13.8, "structure_from_learned_potential": {"lattice_angstrom": [[10.88, 0.0, 0.0], [0.0, 10.88, 0.0], [0.0, 0.0, 31.937]], "sites_fractional": [["Si", 0.0137, 0.0223, 0.4238], ["Si", 0.2293, 0.224, 0.4317], ["Si", 0.9788, 0.4752, 0.4297], ["Si", 0.2825, 0.7761, 0.4292], ["Si", 0.5004, 0.9714, 0.4276], ["Si", 0.7815, 0.2563, 0.4263], ["Si", 0.5336, 0.5232, 0.4278], ["Si", 0.7259, 0.7371, 0.4278], ["Si", 0.1281, 0.3739, 0.3861], ["Si", 0.3841, 0.1245, 0.3884], ["Si", 0.1283, 0.8718, 0.3858], ["Si", 0.3804, 0.6248, 0.3851], ["Si", 0.631, 0.3703, 0.3858], ["Si", 0.8819, 0.1278, 0.3778], ["Si", 0.6275, 0.8701, 0.3791], ["Si", 0.8755, 0.6254, 0.3863], ["Si", 0.0073, 0.256, 0.3393], ["Si", 0.2535, 0.002, 0.3433], ["Si", 0.0012, 0.7489, 0.3427], ["Si", 0.2513, 0.5011, 0.3429], ["Si", 0.501, 0.2504, 0.3429], ["Si", 0.751, 0.0008, 0.3396], ["Si", 0.4979, 0.7475, 0.3396], ["Si", 0.7514, 0.5003, 0.3423], ["Si", 0.125, 0.125, 0.2981], ["Si", 0.375, 0.375, 0.2981], ["Si", 0.125, 0.625, 0.2981], ["Si", 0.375, 0.875, 0.2981], ["Si", 0.625, 0.125, 0.2981], ["Si", 0.875, 0.375, 0.2981], ["Si", 0.625, 0.625, 0.2981], ["Si", 0.875, 0.875, 0.2981], ["Si", 0.0, 0.0, 0.2555], ["Si", 0.25, 0.25, 0.2555], ["Si", 0.0, 0.5, 0.2555], ["Si", 0.25, 0.75, 0.2555], ["Si", 0.5, 0.0, 0.2555], ["Si", 0.75, 0.25, 0.2555], ["Si", 0.5, 0.5, 0.2555], ["Si", 0.75, 0.75, 0.2555], ["Si", 0.125, 0.375, 0.2129], ["Si", 0.375, 0.125, 0.2129], ["Si", 0.125, 0.875, 0.2129], ["Si", 0.375, 0.625, 0.2129], ["Si", 0.625, 0.375, 0.2129], ["Si", 0.875, 0.125, 0.2129], ["Si", 0.625, 0.875, 0.2129], ["Si", 0.875, 0.625, 0.2129], ["Si", 0.0, 0.25, 0.1703], ["Si", 0.25, 0.0, 0.1703], ["Si", 0.0, 0.75, 0.1703], ["Si", 0.25, 0.5, 0.1703], ["Si", 0.5, 0.25, 0.1703], ["Si", 0.75, 0.0, 0.1703], ["Si", 0.5, 0.75, 0.1703], ["Si", 0.75, 0.5, 0.1703], ["Si", 0.125, 0.125, 0.1277], ["Si", 0.375, 0.375, 0.1277], ["Si", 0.125, 0.625, 0.1277], ["Si", 0.375, 0.875, 0.1277], ["Si", 0.625, 0.125, 0.1277], ["Si", 0.875, 0.375, 0.1277], ["Si", 0.625, 0.625, 0.1277], ["Si", 0.875, 0.875, 0.1277], ["Si", 0.0026, 0.9967, 0.082], ["Si", 0.2469, 0.2531, 0.083], ["Si", 0.9965, 0.504, 0.0844], ["Si", 0.2517, 0.7514, 0.0832], ["Si", 0.4944, 0.0053, 0.0849], ["Si", 0.7581, 0.2429, 0.0869], ["Si", 0.4988, 0.4972, 0.0863], ["Si", 0.7512, 0.7484, 0.0831], ["Si", 0.1171, 0.3788, 0.041], ["Si", 0.3693, 0.126, 0.0395], ["Si", 0.1252, 0.868, 0.0374], ["Si", 0.3645, 0.6062, 0.0417], ["Si", 0.6319, 0.3692, 0.0486], ["Si", 0.8787, 0.1263, 0.0393], ["Si", 0.6292, 0.8861, 0.043], ["Si", 0.8749, 0.6254, 0.0384], ["Si", 0.9793, 0.2766, 0.9969], ["Si", 0.268, 0.9791, 0.9952], ["Si", 0.0143, 0.7288, 0.9919], ["Si", 0.2104, 0.5237, 0.9964], ["Si", 0.5247, 0.2374, 0.0046], ["Si", 0.7255, 0.0316, 0.9976], ["Si", 0.485, 0.7899, 0.0018], ["Si", 0.763, 0.4708, 0.002], ["O", 0.2196, 0.3577, 0.6934], ["O", 0.106, 0.1102, 0.7617], ["O", 0.5117, 0.4015, 0.8291], ["Ti", 0.9702, 0.4657, 0.7725], ["Ti", 0.0664, 0.4273, 0.6827], ["O", 0.3832, 0.8817, 0.983], ["O", 0.019, 0.5642, 0.7209], ["O", 0.2827, 0.2193, 0.8957], ["O", 0.6295, 0.6163, 0.8519], ["N", 0.7628, 0.3975, 0.8886], ["O", 0.9362, 0.9969, 0.4653], ["Ti", 0.4456, 0.5087, 0.5231], ["O", 0.0732, 0.9087, 0.8165], ["O", 0.4636, 0.1536, 0.6156], ["Ti", 0.4641, 0.5496, 0.8502], ["Ti", 0.7581, 0.1325, 0.7612], ["Ti", 0.2174, 0.4472, 0.8172], ["N", 0.1927, 0.7384, 0.7696], ["Ti", 0.8988, 0.1438, 0.6525], ["O", 0.0075, 0.8633, 0.6051], ["O", 0.2109, 0.0254, 0.9514], ["O", 0.2198, 0.8755, 0.7016], ["O", 0.8904, 0.0988, 0.805], ["O", 0.6196, 0.8747, 0.5988], ["Ti", 0.4411, 0.1002, 0.7383], ["Ti", 0.9684, 0.3488, 0.5967], ["Ti", 0.6784, 0.3363, 0.6751], ["N", 0.0675, 0.5049, 0.6291], ["O", 0.3535, 0.4686, 0.6274], ["O", 0.7511, 0.167, 0.4647], ["Ti", 0.7732, 0.6526, 0.8188], ["Ti", 0.2764, 0.6098, 0.6413], ["Ti", 0.7682, 0.9962, 0.4823], ["O", 0.9581, 0.3104, 0.6617], ["Ti", 0.153, 0.6008, 0.5047], ["Ti", 0.3566, 0.6607, 0.7618], ["O", 0.4849, 0.3265, 0.9665], ["Ti", 0.8396, 0.9073, 0.7066], ["O", 0.7813, 0.9812, 0.5369], ["O", 0.9608, 0.3302, 0.8221], ["O", 0.7006, 0.7353, 0.9269], ["In", 0.8195, 0.8826, 0.5887], ["O", 0.9478, 0.7992, 0.953], ["O", 0.803, 0.9787, 0.6465], ["Ti", 0.8168, 0.8475, 0.921], ["O", 0.7043, 0.2471, 0.802], ["O", 0.7183, 0.2019, 0.6451], ["Ti", 0.9039, 0.9259, 0.8145], ["N", 0.0455, 0.5256, 0.4729], ["O", 0.048, 0.455, 0.8975], ["O", 0.8327, 0.9006, 0.8656], ["O", 0.5097, 0.5408, 0.9081], ["O", 0.7548, 0.4848, 0.6645], ["O", 0.0443, 0.3359, 0.7427], ["O", 0.7678, 0.8313, 0.4639], ["Ti", 0.6125, 0.7, 0.7298], ["O", 0.7671, 0.9781, 0.9527], ["O", 0.7176, 0.2922, 0.7274], ["N", 0.5446, 0.5366, 0.7345], ["In", 0.398, 0.432, 0.7077], ["Ti", 0.1272, 0.7048, 0.7134], ["O", 0.8118, 0.9272, 0.764], ["Ti", 0.0871, 0.7215, 0.8216], ["N", 0.4609, 0.9951, 0.6797], ["Ti", 0.43, 0.3295, 0.6043], ["O", 0.8766, 0.3668, 0.4389], ["O", 0.5813, 0.998, 0.4699], ["N", 0.3953, 0.7364, 0.6314], ["Ti", 0.3389, 0.0873, 0.6497], ["O", 0.6779, 0.5145, 0.963], ["In", 0.2055, 0.9428, 0.7667], ["N", 0.1128, 0.6234, 0.9707], ["O", 0.5249, 0.1324, 0.8587], ["N", 0.2905, 0.4848, 0.9515], ["O", 0.1247, 0.1179, 0.4341], ["O", 0.8512, 0.6903, 0.6023], ["O", 0.0605, 0.342, 0.55], ["O", 0.8451, 0.0943, 0.7117], ["Ti", 0.381, 0.8348, 0.6821], ["O", 0.9899, 0.8347, 0.6996], ["O", 0.4744, 0.6695, 0.5382], ["O", 0.4046, 0.2652, 0.7475], ["Ti", 0.7589, 0.5512, 0.613], ["Ti", 0.1647, 0.5623, 0.9115], ["In", 0.6402, 0.4135, 0.7751], ["Ti", 0.1537, 0.1524, 0.9172], ["N", 0.0714, 0.5428, 0.8101], ["N", 0.4633, 0.6407, 0.9985], ["O", 0.0434, 0.0613, 0.6618], ["O", 0.4157, 0.6749, 0.8154], ["O", 0.4698, 0.4605, 0.4691], ["N", 0.4573, 0.7779, 0.7307], ["Ti", 0.9055, 0.4491, 0.8632], ["Ti", 0.0409, 0.1839, 0.8158], ["O", 0.7233, 0.7895, 0.6961], ["O", 0.2545, 0.2592, 0.4802], ["N", 0.2082, 0.2765, 0.8059], ["N", 0.6335, 0.627, 0.443], ["O", 0.2885, 0.2676, 0.5804], ["Ti", 0.4577, 0.4928, 0.9594], ["Ti", 0.2174, 0.3283, 0.5322], ["O", 0.2524, 0.9662, 0.6261], ["O", 0.9202, 0.7434, 0.8074], ["O", 0.306, 0.4908, 0.7723], ["O", 0.6197, 0.1331, 0.9864], ["In", 0.6446, 0.2704, 0.8639], ["In", 0.6128, 0.035, 0.6388], ["Ti", 0.1029, 0.9133, 0.6494], ["O", 0.5094, 0.391, 0.5604], ["O", 0.6055, 0.069, 0.7518], ["In", 0.5405, 0.935, 0.8241], ["O", 0.6751, 0.7279, 0.7805], ["O", 0.5146, 0.3406, 0.6629], ["O", 0.8502, 0.6131, 0.8756], ["In", 0.3594, 0.1859, 0.8348], ["O", 0.1364, 0.6979, 0.8755], ["O", 0.2304, 0.7173, 0.4725], ["Ti", 0.2014, 0.2439, 0.7435], ["Ti", 0.5158, 0.7406, 0.5898], ["O", 0.0496, 0.231, 0.9552], ["O", 0.0706, 0.123, 0.8671], ["O", 0.2804, 0.1297, 0.7023], ["Ti", 0.0251, 0.6696, 0.6049], ["O", 0.6094, 0.6076, 0.6033], ["O", 0.9237, 0.1845, 0.5979], ["O", 0.0867, 0.6661, 0.555], ["O", 0.2937, 0.5071, 0.8654], ["N", 0.2771, 0.6169, 0.6999], ["In", 0.4256, 0.8976, 0.5139], ["O", 0.8682, 0.3733, 0.9853], ["N", 0.3849, 0.8817, 0.4454], ["N", 0.2773, 0.4876, 0.5277], ["Ti", 0.6984, 0.5681, 0.9054], ["N", 0.3676, 0.0331, 0.786], ["O", 0.8301, 0.431, 0.5817], ["O", 0.1374, 0.7257, 0.6471], ["N", 0.8118, 0.5022, 0.7961]]}, "structure_after_r2scan": {"lattice_angstrom": [[10.88, 0.0, 0.0], [0.0, 10.88, 0.0], [0.0, 0.0, 31.937]], "sites_fractional": [["Si", 0.01, 0.0235, 0.424], ["Si", 0.2228, 0.2265, 0.4302], ["Si", 0.9774, 0.4737, 0.4297], ["Si", 0.2766, 0.7792, 0.4285], ["Si", 0.4982, 0.972, 0.4274], ["Si", 0.7785, 0.2568, 0.4264], ["Si", 0.5277, 0.5243, 0.428], ["Si", 0.7247, 0.7411, 0.4277], ["Si", 0.1249, 0.3749, 0.3851], ["Si", 0.3811, 0.1262, 0.3885], ["Si", 0.1244, 0.8746, 0.3851], ["Si", 0.3751, 0.626, 0.3853], ["Si", 0.6278, 0.3704, 0.3864], ["Si", 0.8788, 0.1286, 0.3779], ["Si", 0.6261, 0.8729, 0.3786], ["Si", 0.8753, 0.6259, 0.3868], ["Si", 0.0054, 0.2548, 0.3392], ["Si", 0.2524, 0.0024, 0.3433], ["Si", 0.0, 0.7485, 0.3424], ["Si", 0.2504, 0.5007, 0.3423], ["Si", 0.5001, 0.2502, 0.3428], ["Si", 0.7509, 0.001, 0.3391], ["Si", 0.4968, 0.7467, 0.3402], ["Si", 0.7503, 0.5001, 0.3431], ["Si", 0.125, 0.125, 0.2981], ["Si", 0.375, 0.375, 0.2981], ["Si", 0.125, 0.625, 0.2981], ["Si", 0.375, 0.875, 0.2981], ["Si", 0.625, 0.125, 0.2981], ["Si", 0.875, 0.375, 0.2981], ["Si", 0.625, 0.625, 0.2981], ["Si", 0.875, 0.875, 0.2981], ["Si", 0.0, 0.0, 0.2555], ["Si", 0.25, 0.25, 0.2555], ["Si", 0.0, 0.5, 0.2555], ["Si", 0.25, 0.75, 0.2555], ["Si", 0.5, 0.0, 0.2555], ["Si", 0.75, 0.25, 0.2555], ["Si", 0.5, 0.5, 0.2555], ["Si", 0.75, 0.75, 0.2555], ["Si", 0.125, 0.375, 0.2129], ["Si", 0.375, 0.125, 0.2129], ["Si", 0.125, 0.875, 0.2129], ["Si", 0.375, 0.625, 0.2129], ["Si", 0.625, 0.375, 0.2129], ["Si", 0.875, 0.125, 0.2129], ["Si", 0.625, 0.875, 0.2129], ["Si", 0.875, 0.625, 0.2129], ["Si", 0.0, 0.25, 0.1703], ["Si", 0.25, 0.0, 0.1703], ["Si", 0.0, 0.75, 0.1703], ["Si", 0.25, 0.5, 0.1703], ["Si", 0.5, 0.25, 0.1703], ["Si", 0.75, 0.0, 0.1703], ["Si", 0.5, 0.75, 0.1703], ["Si", 0.75, 0.5, 0.1703], ["Si", 0.125, 0.125, 0.1277], ["Si", 0.375, 0.375, 0.1277], ["Si", 0.125, 0.625, 0.1277], ["Si", 0.375, 0.875, 0.1277], ["Si", 0.625, 0.125, 0.1277], ["Si", 0.875, 0.375, 0.1277], ["Si", 0.625, 0.625, 0.1277], ["Si", 0.875, 0.875, 0.1277], ["Si", 0.0015, 0.9978, 0.0823], ["Si", 0.2461, 0.2531, 0.0837], ["Si", 0.9951, 0.5048, 0.0845], ["Si", 0.2503, 0.7531, 0.0832], ["Si", 0.4925, 0.0066, 0.0858], ["Si", 0.7574, 0.2433, 0.0871], ["Si", 0.4986, 0.4982, 0.087], ["Si", 0.75, 0.7495, 0.0837], ["Si", 0.1155, 0.3771, 0.0416], ["Si", 0.3679, 0.1266, 0.0403], ["Si", 0.1233, 0.8704, 0.0374], ["Si", 0.3654, 0.6072, 0.0424], ["Si", 0.6297, 0.3702, 0.0493], ["Si", 0.8756, 0.1245, 0.0393], ["Si", 0.6254, 0.8866, 0.0448], ["Si", 0.8706, 0.6259, 0.0386], ["Si", 0.9749, 0.2767, 0.9983], ["Si", 0.2675, 0.9808, 0.996], ["Si", 0.0113, 0.7297, 0.9934], ["Si", 0.2089, 0.523, 0.998], ["Si", 0.5218, 0.2386, 0.006], ["Si", 0.7186, 0.0318, 0.9991], ["Si", 0.4808, 0.7931, 0.004], ["Si", 0.7594, 0.4703, 0.0024], ["O", 0.1926, 0.3642, 0.6956], ["O", 0.0855, 0.1006, 0.764], ["O", 0.4904, 0.3844, 0.8316], ["Ti", 0.9492, 0.4601, 0.7728], ["Ti", 0.0383, 0.4276, 0.6824], ["O", 0.3796, 0.8817, 0.9832], ["O", 0.0133, 0.5606, 0.7226], ["O", 0.2725, 0.2287, 0.895], ["O", 0.6237, 0.591, 0.8492], ["N", 0.761, 0.392, 0.891], ["O", 0.9315, 0.9955, 0.4651], ["Ti", 0.4335, 0.5156, 0.5241], ["O", 0.0609, 0.905, 0.8197], ["O", 0.4378, 0.1611, 0.6174], ["Ti", 0.4527, 0.5378, 0.8522], ["Ti", 0.7481, 0.1269, 0.7625], ["Ti", 0.1996, 0.4472, 0.8183], ["N", 0.1819, 0.7346, 0.773], ["Ti", 0.8837, 0.1425, 0.6509], ["O", 0.9988, 0.866, 0.6084], ["O", 0.2119, 0.0299, 0.952], ["O", 0.2107, 0.8778, 0.7064], ["O", 0.8758, 0.0965, 0.8084], ["O", 0.6099, 0.8814, 0.5983], ["Ti", 0.4383, 0.1087, 0.7423], ["Ti", 0.9459, 0.3519, 0.5965], ["Ti", 0.6643, 0.3354, 0.6728], ["N", 0.0242, 0.5043, 0.6294], ["O", 0.3291, 0.473, 0.6278], ["O", 0.7482, 0.1678, 0.4649], ["Ti", 0.7613, 0.6415, 0.8161], ["Ti", 0.2761, 0.6237, 0.6438], ["Ti", 0.7633, 0.9976, 0.4825], ["O", 0.9292, 0.3087, 0.6622], ["Ti", 0.1418, 0.6111, 0.5047], ["Ti", 0.3588, 0.6517, 0.7639], ["O", 0.4757, 0.329, 0.9689], ["Ti", 0.8291, 0.9075, 0.7069], ["O", 0.7751, 0.9861, 0.5373], ["O", 0.9453, 0.3306, 0.824], ["O", 0.7025, 0.7261, 0.9244], ["In", 0.8124, 0.8871, 0.5886], ["O", 0.9457, 0.7981, 0.9536], ["O", 0.7911, 0.9779, 0.6469], ["Ti", 0.8124, 0.8454, 0.9228], ["O", 0.6999, 0.2514, 0.8013], ["O", 0.7021, 0.1995, 0.6421], ["Ti", 0.8927, 0.9205, 0.8162], ["N", 0.0449, 0.5191, 0.474], ["O", 0.0447, 0.4517, 0.9022], ["O", 0.8286, 0.9001, 0.8682], ["O", 0.5046, 0.541, 0.9087], ["O", 0.7345, 0.4919, 0.668], ["O", 0.008, 0.3248, 0.7415], ["O", 0.7632, 0.8306, 0.4654], ["Ti", 0.602, 0.7041, 0.7329], ["O", 0.7571, 0.973, 0.9543], ["O", 0.6937, 0.285, 0.7246], ["N", 0.5134, 0.5472, 0.7397], ["In", 0.3779, 0.4294, 0.708], ["Ti", 0.1207, 0.7042, 0.7172], ["O", 0.8067, 0.9278, 0.7643], ["Ti", 0.0734, 0.716, 0.8236], ["N", 0.4544, 0.0032, 0.6838], ["Ti", 0.4063, 0.336, 0.6027], ["O", 0.8736, 0.3673, 0.4388], ["O", 0.5781, 0.9992, 0.4697], ["N", 0.3954, 0.7469, 0.6359], ["Ti", 0.3292, 0.0923, 0.655], ["O", 0.6729, 0.5114, 0.963], ["In", 0.2011, 0.9394, 0.7727], ["N", 0.11, 0.6233, 0.9729], ["O", 0.5182, 0.1329, 0.8604], ["N", 0.2876, 0.491, 0.9518], ["O", 0.121, 0.1182, 0.4352], ["O", 0.8396, 0.6955, 0.6031], ["O", 0.0392, 0.3556, 0.5506], ["O", 0.8256, 0.0919, 0.7117], ["Ti", 0.3722, 0.8421, 0.6869], ["O", 0.9809, 0.8318, 0.7004], ["O", 0.4598, 0.6757, 0.5404], ["O", 0.4414, 0.2762, 0.7497], ["Ti", 0.7494, 0.5552, 0.616], ["Ti", 0.1599, 0.5655, 0.9149], ["In", 0.6066, 0.3985, 0.772], ["Ti", 0.1501, 0.1553, 0.9188], ["N", 0.0508, 0.5385, 0.8122], ["N", 0.4626, 0.6437, 0.9984], ["O", 0.0303, 0.0631, 0.6651], ["O", 0.4071, 0.6653, 0.818], ["O", 0.4673, 0.468, 0.4709], ["N", 0.4489, 0.7854, 0.7352], ["Ti", 0.9084, 0.4443, 0.868], ["Ti", 0.0243, 0.1809, 0.819], ["O", 0.7104, 0.7906, 0.698], ["O", 0.2453, 0.2718, 0.4782], ["N", 0.1894, 0.2766, 0.8037], ["N", 0.6271, 0.632, 0.4389], ["O", 0.2722, 0.2779, 0.5746], ["Ti", 0.4557, 0.4958, 0.961], ["Ti", 0.1944, 0.3425, 0.5285], ["O", 0.2442, 0.9687, 0.6328], ["O", 0.9063, 0.7414, 0.808], ["O", 0.2866, 0.4877, 0.7732], ["O", 0.6177, 0.137, 0.9866], ["In", 0.6446, 0.266, 0.8637], ["In", 0.5975, 0.0374, 0.6378], ["Ti", 0.0895, 0.9147, 0.6535], ["O", 0.4968, 0.4012, 0.5624], ["O", 0.5962, 0.0596, 0.7588], ["In", 0.5251, 0.9429, 0.8278], ["O", 0.6614, 0.736, 0.7836], ["O", 0.4996, 0.3501, 0.6624], ["O", 0.8443, 0.6033, 0.8724], ["In", 0.3562, 0.2018, 0.8356], ["O", 0.1315, 0.6955, 0.8765], ["O", 0.2173, 0.7252, 0.4716], ["Ti", 0.1614, 0.2391, 0.7442], ["Ti", 0.5086, 0.7467, 0.5908], ["O", 0.0458, 0.2322, 0.9562], ["O", 0.0612, 0.1239, 0.8694], ["O", 0.276, 0.1488, 0.7079], ["Ti", 0.0129, 0.6734, 0.606], ["O", 0.601, 0.6148, 0.6046], ["O", 0.9161, 0.1802, 0.5976], ["O", 0.0715, 0.6686, 0.5559], ["O", 0.283, 0.4992, 0.866], ["N", 0.2731, 0.6239, 0.7019], ["In", 0.4144, 0.9108, 0.5134], ["O", 0.8659, 0.3745, 0.9856], ["N", 0.3836, 0.8801, 0.4444], ["N", 0.2643, 0.4989, 0.5274], ["Ti", 0.6922, 0.5594, 0.9046], ["N", 0.3557, 0.0454, 0.7893], ["O", 0.7983, 0.4244, 0.5854], ["O", 0.1319, 0.723, 0.6479], ["N", 0.7871, 0.5042, 0.7841]]}, "definitions": "The barrier for holes is the channel's valence edge less the insulator's, and that for electrons is the insulator's conduction edge less the channel's. By our own rule, the glass's valence edge passes over one filled level for every 20 anions, which in oxides usually puts it 0.2 to 0.7 eV under the highest, and with nitrogen can put it further. Its conduction edge passes over up to as many empty levels that are spread over fewer than ten atoms.", "notes_on_the_results": {"why_null": "Most of this design's stacks have no gap, so charge can cross their interfaces and pin the line-up. The mean barriers are left null, as are those of each stack with no gap."}, "run_times": ["r²SCAN and HSE06 on the channel's crystal in our DFT code (8 atoms): 26 s on 16 vCPUs (Intel Xeon).", "melt, quench and vibrations of the glass with PET-MAD, 6 runs (109 atoms): 823 to 2,716 s each on 4 vCPUs (AMD EPYC, Intel Xeon).", "r²SCAN relaxation of the glass in our DFT code, 6 runs (109 atoms): 201 to 490 s each on 16 vCPUs (AMD EPYC, Intel Xeon).", "levels of the glass in our DFT code, once with HSE06 and twice with dielectric-dependent PBE0, 6 runs (109 atoms): 264 to 1,374 s each on 16 vCPUs (AMD EPYC, Intel Xeon).", "melt and quench of the insulator on the channel with PET-MAD, 10 runs (225 atoms): 664 to 1,146 s each on 16 vCPUs (AMD EPYC, Intel Xeon).", "r²SCAN relaxation of the stack in our DFT code, 10 runs (225 atoms): 151 to 604 s each on 16 vCPUs (AMD EPYC, Intel Xeon)."]}